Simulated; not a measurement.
{"formula": "Sc2TiInC", "space_group": "P4/mmm", "property": "electric field gradients and quadrupole couplings", "method": {"name": "r²SCAN", "program": "dft", "known_error": "In our tests on 74 crystals, none a known magnet or with a U, 83 quadrupole couplings lay typically 10% from the measured ones, but small ones can be far off, and in four salts with nearly degenerate d orbitals Fe's Mössbauer splittings were mostly 1.6 to 3 times too large."}, "notes": ["The gradients are for atoms at rest. Vzz is the tensor's principal value of largest size. A coupling is the size of eQVzz/h, for the isotope's tabulated quadrupole moment Q (Stone, IAEA, INDC(NDS)-0833, 2021).", "Spin–orbit coupling is left out, which can move the gradients at and beside In. In our tests it moved some heavy elements' by next to nothing, and Bi's in Bi₂Se₃ by over half.", "The gradients are those of the magnetic state, whose order, uneven filling of the orbitals or slight distortion can give a site a gradient or an asymmetry that the structure's symmetry forbids. Where it makes a site's atoms differ, the largest is given. An NQR line leaves out the hyperfine field of that order, which would split it."], "caution": "Some of these results are doubtful; see the notes after them.", "values": {"sites": {"Sc": {"Vzz_1e21_V_per_m2": -9.09, "asymmetry": 0.14, "isotope": "45Sc", "quadrupole_coupling_size_MHz": 48.4, "highest_NQR_line_MHz": 10.3}, "Ti": {"Vzz_1e21_V_per_m2": -14.0, "asymmetry": 0.02, "isotope": "49Ti", "quadrupole_coupling_size_MHz": 83.4, "highest_NQR_line_MHz": 17.9}, "In": {"Vzz_1e21_V_per_m2": -3.8, "asymmetry": 0.03, "Vzz_axis": "along c", "isotope": "115In", "quadrupole_coupling_size_MHz": 70.9, "highest_NQR_line_MHz": 11.8}, "C": {"Vzz_1e21_V_per_m2": -0.64, "asymmetry": 0.02}}}, "structure": {"cell": {"a": 4.513, "c": 4.283}, "sites": [["Sc", "2e", 0, 0.5, 0.5], ["Ti", "1a", 0, 0, 0], ["In", "1c", 0.5, 0.5, 0], ["C", "1b", 0, 0, 0.5]], "relaxed_in": "r²SCAN", "starting_structure": "a calculated one from the Alexandria database"}, "ground_state": {"method": "r²SCAN", "program": "dft", "energy_above_hull_meV_per_atom": 32, "magnetic_order": "antiferromagnetic", "kind_of_order_is_decided_in_this_method": false}, "notes_on_the_results": {"notes": ["By Löwdin's projections, In's p orbital along the axis of Vzz holds 1.00 electrons, and the two across it 0.98 each on average. These counts move charge from anions to cations, so they compare only between sites with like neighbours, and to about 0.03 electron. In our tests an imbalance of under 0.2 electron followed the gradient poorly.", "At Sc, Ti and C, a coarser mesh of k-points may change the gradient by up to a quarter, or by 0.04 × 10²¹ V/m² where it is small.", "The remaining notes are on the crystal's structure and ground state.", "The magnetic order is undecided, since the lowest states are too close to rank with confidence. Only some starts reach its moments, and DFT often gives such a metal moments that the real one lacks, so this one's may not be real."]}, "run_times": {"this_property": ["r²SCAN single point with electric field gradients, 2 runs (10 atoms, spin-polarised): 35 s (1,000 k-points) and 77 s (2,352 k-points) on 16 vCPUs (AMD EPYC).", "r²SCAN single point (10 atoms, 512 k-points, spin-polarised): 25 s on 16 vCPUs (AMD EPYC).", "Together these used 37 vCPU-minutes."]}}